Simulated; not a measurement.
{"formula": "AuSn", "space_group": "Fm-3m", "property": "optical response and colour of a metal", "method": {"name": "r²SCAN", "program": "dft", "known_error": "In our tests on 21 metals, its reflectance near 633 nm missed the measured one by 4 percentage points in the median, but by 19 to 28 in copper, TiN and AuAl₂, and in an earlier test by 38 in VN."}, "notes": ["The spectrum is that of independent particles, without local fields or spin–orbit coupling. The free electrons' damping isn't calculated, but taken as 0.1 eV. The transitions between bands are smeared by 0.1 eV, and their lifetimes, which would smooth peaks and dips, are left out.", "A reflectance is a flat surface's at normal incidence, and the colour is that of its mirror reflection in daylight. They and ε are means over polarisations. The film is free-standing and has that mean ε, and the sunlight is AM1.5G. The sphere is far smaller than the wavelength, and a value for a range is a mean over photon energy. The dip is the lowest clear local minimum from 390 to 750 nm, and its place is only rough.", "r²SCAN puts the filled d bands of Au too high, so any transitions from them begin too low, in a true metal by some tenths of an eV.", "The lowest plasmon is taken as the first energy at which ε₁ rises through zero with an ε₂ under 2, or under 5 if that zero is sharp. The strongest peak of energy loss can lie far higher. Over 8 eV ε₁ often grazes zero, so the plasmon can be many eV wide, and another zero could have counted. Its energy hasn't been tested against measurement."], "structure": {"cell": {"a": 5.692}, "sites": [["Au", "4a", 0, 0, 0], ["Sn", "4b", 0.5, 0.5, 0.5]], "relaxed_in": "r²SCAN", "starting_structure": "a calculated one from the Open Quantum Materials Database"}, "values": {"unscreened_plasma_energy_of_free_electrons_eV": 10.28, "lowest_plasmon_eV": 10.42, "interband_onset_eV": null, "reflectance_percent": {"450 nm": 86, "550 nm": 85, "633 nm": 78, "650 nm": 77}, "permittivity_at_633_nm": {"ε1": -26, "ε2": 28}, "dip_in_reflectance": {"wavelength_nm": 660, "reflectance_percent": 77}, "interband_ε2": {"0.5 eV": 9.3, "0.75 eV": 13, "1 eV": 18, "1.25 eV": 19, "1.5 eV": 19, "2 eV": 26, "3 eV": 4.8, "5 eV": 2.9}, "plasmonic_quality_−ε1/ε2_at_633_nm": 0.93, "colour_CIELAB": {"L*": 93, "a*": -3, "b*": -2, "C*": 3}, "sunlight_absorbed_by_an_opaque_piece_percent": 14, "daylight_through_a_10_nm_film_percent": 14, "absorption_of_a_small_sphere_in_water_um2_per_um3": {"400 to 700 nm": 6.1, "700 to 1350 nm": 1.8}, "mean_interband_ε2_from_800_to_2500_nm": 16}, "ground_state": {"method": "r²SCAN", "program": "dft", "energy_above_hull_meV_per_atom": 43, "magnetic_order": "none"}, "notes_on_the_results": {"notes": ["With the transitions between bands, the lowest plasmon lies at 10.42 eV, where the mean ε₁ rises through zero and ε₂, with the free electrons' part, is 1.1.", "Up to 8 eV, the mean ε₂ of the transitions between bands has local peaks of 26 at 2.0 eV, 3.1 at 5.3 eV and 2.9 at 7.4 eV. It is already over 1 at 0.3 eV, the lowest energy that is looked at, so no onset is given. A clear window, in which it stays under 1 just above the plasmon, is looked for only where the plasmon lies under 5 eV.", "Between 0.5 and 5 eV, a small sphere of it in water absorbs with its most prominent peak at 1.88 eV, where its cross-section for each volume is 4.8 μm² per μm³ and ε is −24 + 26i. By 5 eV that cross-section has risen further, to 174. The sphere's plasmon needs ε₁ near −3.5 and a small ε₂.", "The remaining notes are on the crystal's structure and ground state.", "The crystal lies 43 meV per atom above another structure of this formula, a measured one (COD 1510301) in space group P6_3/mmc."]}, "run_times": {"this_property": ["r²SCAN single point with independent-particle optics (2 atoms, 11×11×11 k-mesh, 14 empty bands): 15 s on 4 vCPUs (AMD EPYC)."]}}